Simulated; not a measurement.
{"formula": "LuB2", "space_group": "P6/mmm", "property": "relaxed structure and ground state", "method": {"name": "revPBE+D3", "program": "dft", "in_general": "The crystal is relaxed with density functional theory in a plane-wave PAW code, using revPBE+D3, with spin. That is revPBE, a GGA functional, with the D3(BJ) correction for dispersion forces. DFT starts from a learned potential's guess (PET-MAD or PET-OMat) where that lies near the starting structure, and from the starting structure too where the guess goes far. A few collinear magnetic orders are tried wherever a moment survives, and the relaxation keeps the starting symmetry unless such an order lowers it. All this is at 0 K, for perfectly ordered crystals, without zero-point energy, spin–orbit coupling or a Hubbard U."}, "values": {"volume_Å3_per_atom": 10.78, "density_g_per_cm3": 10.1, "formation_energy_eV_per_atom": -0.793, "band_gap_eV": 0.0, "magnetic_order": "none"}, "structure": {"cell": {"a": 3.196, "c": 3.655}, "sites": [["Lu", "1a", 0, 0, 0], ["B", "2d", "1/3", "2/3", 0.5]], "relaxed_in": "revPBE+D3", "starting_structure": "a measured one from the Crystallography Open Database", "before_relaxation": {"space_group": "P6/mmm", "cell": {"a": 3.244, "c": 3.706}, "sites": [["Lu", "1a", 0, 0, 0], ["B", "2d", "1/3", "2/3", 0.5]]}}, "measured": ["Measured at an unlisted temperature: a = 3.244 Å and c = 3.706 Å (High Temperatures-High Pressures 22, 453, 1990; COD 1510749). The relaxed volume is 4.3% smaller."], "notes_on_the_results": {"notes": ["Relaxed LuB₂: space group P6/mmm, 3 atoms in the primitive cell, 10.78 Å³ per atom, 10.10 g/cm³", "Neighbours: Lu has 12 B at 2.60 Å and 6 Lu at 3.20 Å. B has 3 B at 1.85 Å and 6 Lu at 2.60 Å.", "Formation energy: −0.793 eV per atom, from hcp Lu (space group P6_3/mmc) and α-rhombohedral B (space group R-3m).", "Magnetism: no moments. No lower state came from starting with parallel spins.", "Band gap (revPBE+D3): none, so it is a metal. The density of states at the Fermi level, averaged over about 0.1 eV, is 0.29 per eV per atom."]}, "run_times": {"this_calculation": ["revPBE+D3 single point, 4 runs (3 atoms): from 3 s (294 k-points, spin-polarised) to 4 s (1,210 k-points, spin-polarised, light settings) on 4 vCPUs (AMD EPYC), summing to 14 s.", "revPBE+D3 relaxation, 2 runs (3 atoms): 5 s (1,440 k-points, 6 steps) and 7 s (7,938 k-points, 5 steps) on 4 vCPUs (AMD EPYC).", "revPBE+D3 single point with band energies (3 atoms, 1,584 k-points, bands at 492 k-points): 12 s on 4 vCPUs (Intel Xeon).", "s-dftd3, D3 dispersion energies at several volumes (3 atoms): 1 s on 4 vCPUs (AMD EPYC).", "Together these used 2.6 vCPU-minutes."]}}